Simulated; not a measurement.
{"formula": "Na3BP2", "space_group": "P2_1/c", "property": "point defect", "of": {"defect": "Ni on Na's site", "site": ["Na", "4e", 0.2628, 0.7144, 0.1823]}, "method": {"name": "DD-RSH-CAM supercell at one k-point, with the atoms held where r²SCAN left them after a search in PBEsol, and corrected for its size", "program": "VASP 6.6.1, with our DFT code for the band gap and the permittivities, and pydefect 0.10.1 for the correction", "known_error": "Only four levels of V to Ni in semiconductors were checked, which were 0.5 eV from measured ones on average and up to 1.2."}, "notes": ["Where Ni has a partly filled d or f shell, its levels are less sure, since its structures and spins come from semilocal functionals, and a hybrid too can misplace such a shell.", "Only the nearest neighbours are listed, so longer bonds may be left out.", "The remaining notes are on the crystal's structure and ground state.", "The gap in r²SCAN is typically 20 to 30% too narrow, by our tests."], "caution": "Some of these results are doubtful; see the notes after them.", "structure": {"cell": {"a": 6.97, "b": 9.227, "c": 9.112, "beta": 110.91}, "sites": [["Na", "4e", 0.2226, 0.0258, 0.3898], ["Na", "4e", 0.2417, 0.0676, 0.9761], ["Na", "4e", 0.2628, 0.7144, 0.1823], ["B", "4e", 0.226, 0.1715, 0.6821], ["P", "4e", 0.002, 0.7241, 0.3644], ["P", "4e", 0.4475, 0.0605, 0.732]], "relaxed_in": "r²SCAN", "starting_structure": "a measured one from the Crystallography Open Database"}, "values": {"host_band_gap_eV": 3.27, "stable_charges": [1, 0], "transition_levels": [{"charges": "+1/0", "above_valence_band_eV": 2.14, "below_conduction_band_eV": 1.13}]}, "ground_state": {"method": "r²SCAN", "program": "our DFT code", "energy_above_hull_meV_per_atom": 6, "magnetic_order": "none"}, "notes_on_the_results": {"notes": ["Charges from +3 to −3 were calculated, in a supercell of 72 atoms whose images lie 11.6 Å apart. There, at one mean-value k-point, away from Γ, VASP relaxed 38 defect structures with PBEsol, and then, with r²SCAN, the best at each charge that the defect held. A relaxation stops, often at its first step in the second functional, once it is predicted to gain under 4 meV more in the first or 8 meV in the second, and that gain is counted. One that runs out of steps may have up to 50 meV left. The size correction (after Kumagai and Oba) uses a static permittivity of 7.0 to 12.3 by axis. Of three sites it is on the one that is lowest at a charge of +1, by 0.23 and 0.42 eV in PBEsol. Its other charges were started only there, and on another site its levels may differ.", "VASP then ran DD-RSH-CAM on seven of the defect's structures and on the perfect cell, with the atoms held. Those are the states that were stable in r²SCAN or might become so, with any other spin that lay lowest in PBEsol but that neither of the two could hold, and the hybrid hasn't tested any other charge. The valence-band top is the perfect cell's highest level, moved by r²SCAN's step from its k-point to the true top, and the gap of 3.3 eV is DD-RSH-CAM's by our DFT code. DD-RSH-CAM's share of exact exchange falls from 100% at short range to 22% at long range, which is the inverse of the crystal's electronic permittivity, and is half way between at 0.4 Å.", "As the Fermi level rises through the gap, the defect's charge goes from +1 to 0. (+1/0) lies 2.14 eV above the valence-band top and 1.13 eV below the conduction-band bottom. No negative state was found to be stable in the gap (though the crossing (0/−2) lies only 0.13 eV inside the conduction band).", "Counting from the valence-band top, the study from r²SCAN's energies, in HSE06's gap of 2.6 eV, has (+1/0) at 0.79 eV; (0/−1) at 1.62 eV. That puts (+1/0) 1.81 eV and (0/−1) 0.99 eV below HSE06's conduction-band bottom.", "At a charge of +1, with two unpaired electrons and 97% of the atoms' spin on one Ni, it has 4 P at 2.38 Å and 1 Na at 3.59 Å, where Na had 4 P at 2.81 to 2.87 Å and 1 Na at 3.40 Å. At a charge of 0, with one unpaired electron and 97% of the atoms' spin on one Ni, it has 4 P at 2.40 to 2.46 Å and 1 Na at 3.47 Å, where Na had 4 P at 2.81 to 2.87 Å and 1 Na at 3.40 Å.", "At a charge of +2, DD-RSH-CAM leaves a force of 1.6 eV/Å, net of any in the perfect cell, on an atom of a localised state that misses being stable by 0.48 eV, so that state might gain up to some tenths of an eV by relaxing.", "The remaining notes are on the crystal's structure and ground state.", "An estimate puts this formula's other structure higher. It rests on a stored DFT result in our DFT code's r²SCAN+rVV10, shifted by a fit to the scale of our DFT code's r²SCAN. Only the shift depends on a structure that a learned potential relaxed."]}, "run_times": {"this_property": ["Our DFT code, r²SCAN DFPT permittivity and Born charges with their ground state (24 atoms, 24 k-points, further k-points of its own for the field's response): 5 s on one H100 GPU.", "Our DFT code, RPA@r²SCAN dielectric matrix at one q-point with its ground state (24 atoms, 2 k-points, 2,284 empty bands, 100 eV screening cutoff): 3.9 min on 16 vCPUs (Intel Xeon).", "Our DFT code, DD-RSH-CAM single point (24 atoms, 20 k-points): 2.9 min on 32 vCPUs (Intel Xeon).", "Our DFT code, DD-RSH-CAM's screened stand-in single point with band energies (24 atoms, 20 k-points, bands at 4 k-points): 4.1 min on 32 vCPUs (Intel Xeon).", "Our DFT code, r²SCAN single point (24 atoms, 20 k-points): 23 s on 4 vCPUs (AMD EPYC 7R43).", "Our DFT code, HSE06 single point with band energies (24 atoms, 20 k-points, bands at 4 k-points): 3.0 min on 32 vCPUs (Intel Xeon).", "Our DFT code, r²SCAN single point with band energies (24 atoms, 40 k-points, bands at 4 k-points): 9 s on 16 vCPUs (AMD EPYC).", "Our DFT code, r²SCAN DFPT Γ-point phonons, permittivity and Born charges with their ground state (24 atoms, 24 k-points, further k-points of its own for the field's response): 60 s on 16 vCPUs (AMD EPYC).", "pydefect, finite-size charge corrections, 48 runs: 2 to 3 s each on 4 vCPUs (AMD EPYC), summing to 1.8 min.", "Its runs, timed or not, include those on the perfect crystal, and the semilocal search for the defect's structures."]}}